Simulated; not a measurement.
{"formula": "GaS", "space_group": "P6_3/mmc", "property": "band gap under pressure", "method": {"name": "r²SCAN+rVV10, from cells of slightly less and more volume with the shape and atoms relaxed, at 0 K", "program": "dft", "known_error": "In our tests of r²SCAN on nine mostly stiff crystals without moments, the gap's dE/d ln V was on average 1.0 eV from the measured one and its dE/dP 7 meV per GPa, though a soft crystal's error per GPa can be many times that."}, "notes": ["Its molecules, chains or layers are only weakly bound to one another, so the modulus, and any slope per GPa, is rough.", "The remaining notes are on the crystal's structure and ground state.", "The gap in r²SCAN+rVV10 is typically 20 to 30% too narrow, by our tests."], "caution": "Some of these results are doubtful; see the notes after them.", "structure": {"cell": {"a": 3.579, "c": 15.565}, "sites": [["Ga", "4f", "1/3", "2/3", 0.1717], ["S", "4f", "1/3", "2/3", 0.6029]], "relaxed_in": "r²SCAN+rVV10", "starting_structure": "a measured one from the Crystallography Open Database"}, "values": {"gap_slope_with_pressure_meV_per_GPa": -154, "gap_slope_with_log_volume_eV": 4.55, "least_direct_gap_slope_with_log_volume_eV": 0.48, "hydrostatic_bulk_modulus_GPa": 29.6}, "measured": ["Measured: bulk modulus 37 GPa."], "ground_state": {"method": "r²SCAN+rVV10", "program": "dft", "energy_above_hull_meV_per_atom": 0, "band_gap_eV": 1.86, "magnetic_order": "none"}, "notes_on_the_results": {"notes": ["With 2% less and more volume (steps of 0.02 in ln V), and the shape and atoms relaxed, the pressure changes by +0.68 and −0.51 GPa, which is a bulk modulus of 29.6 GPa. Each 1% of volume changes a by 0.14% and c by 0.71%.", "The r²SCAN+rVV10 gap changes by −94 meV when squeezed and by +88 meV when stretched, so dE/d ln V is 4.55 eV and dE/dP is −153.5 meV per GPa.", "The least direct gap changes by −10 meV when squeezed and by +9 meV when stretched, so its dE/d ln V is 0.48 eV and its dE/dP is −16.3 meV per GPa.", "A slope of under 1 eV in the volume is within the method's error, so even its sign is unsure."]}, "run_times": {"this_property": ["r²SCAN+rVV10 relaxation in a fixed cell, 7 runs (8 atoms, 363 k-points): from 3 s (1 step) to 14 s (3 steps) on 16 vCPUs, summing to 53 s.", "r²SCAN+rVV10 single point with band energies, 3 runs (8 atoms, 98 k-points, bands at 25 k-points): 6 to 14 s each on 4 vCPUs (AMD EPYC), summing to 26 s.", "Together these used 16 vCPU-minutes."]}}